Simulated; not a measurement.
{"property": "formation energy and charge levels of a defect in a 2D semiconductor or insulator", "host": "monolayer PtSe₂ (1T)", "formula": "PtSe2", "defect": "an interstitial of Cu inside the layer", "symbol": "Cu_i", "series": ["Interstitials in monolayer PtSe₂, with what is put in changing", "Monolayers with Cu as an interstitial, with the host changing"], "method": "Plane-wave PAW DFT in our DFT code, on a free-standing monolayer that repeats only in its plane, with no symmetry and no vibrations. r²SCAN+rVV10 made 90 rough relaxations in a cell of 36 sites at one k-point, from different sites, remade bonds, random moves and net spins, and from the lowest neutral shapes among 120 relaxations in the learned potential PET-MAD and in another. r²SCAN+rVV10 relaxed the lowest few at each charge in the main cell of 75 sites at Γ, and HSE06, which has no dispersion here, relaxed the lowest few of those, and each charge's shape at the next. r²SCAN+rVV10 also tried HSE06's lowest. rev-vdW-DF2 relaxed only r²SCAN+rVV10's lowest, or failing that HSE06's. Each of these three functionals has its own lattice, which is held. Forces were brought under 0.025 eV/Å. The charges from −2 to +2 were tried. The screened hybrid is a single point on HSE06's structure. It is r²SCAN with a share of exact exchange that follows the sheet's calculated screening, from 6% at short range to 100% at long range. Spin–orbit coupling is only in the values that name it, which are single points with any moment along the normal. Each listed charge's lowest state in the main cell was tested by our DFT code's search for lower electronic states. A charged cell is corrected to a lone defect by our own form of the dielectric-slab correction (after Komsa and others, Phys. Rev. X 4, 031044), with r²SCAN+rVV10's static polarisabilities and the far atoms' potentials.", "lab_check_and_known_error": "This kind missed its lab check for levels, sites and ionisation energies, and passed it for the type of doping. The levels were measured by tunnelling in Mo and W dichalcogenides on substrates, while these sheets are free, and are themselves uncertain by 0.1 to 0.35 eV. With spin–orbit shifts added, HSE06's one-electron levels missed 21 measured depths by 0.30 eV on average (14% of the gap, against a mark of 10%), mostly by being shallower, and ordered 87% of clearly different pairs rightly. Its charge transition levels missed 12 by 0.29 eV (15%), the screened hybrid's by 0.27 (14%), and both ordered only 55% rightly. HSE06 had the measured type of doping in 24 of 26 cases, and the site, shape or spin in 10 of 14, some of them measured on thicker crystals, and two hosts' ionisation energies missed by 3% on average. Before doubtful measurements were set aside those were 25 of 29, 10 of 15 and, for three hosts, 6%. No formation energy was checked against a measurement. In r²SCAN+rVV10, and mostly in Mo and W dichalcogenides, a cell about twice as large moved formation energies and levels by 0.02 eV on average (under 1% of the mean energy or gap), though a shallow carrier's can move by 0.2. In that functional VASP repeated 49 formation energies to 0.02 eV on average (0.7% of their mean size), and 99 levels to under 0.01 eV (0.3% of the gap). In 59 cases from across this kind, a search with three times the starts found an HSE06 state that was over 0.1 eV lower (4% of a typical gap) at 10 of 195 charges, by up to 0.85 eV, though at none in a Mo or W dichalcogenide.", "definitions": "A defect counts as named while its guests stay near their sites and no other atom leaves its own by most of a bond. Other defects of the same atoms, such as swaps, weren't searched in full. Charge transition levels are thermodynamic, between the lowest shapes and spins found at each charge, and include the weakly screened energy of charging a sheet in vacuum. Of the band gaps, only the screened hybrid's and G₀W₀'s have that energy too, so a level just beyond another method's edge (a negative depth) can be inside a free sheet's gap. The screened hybrid's depths can be a few tenths of an eV too large, as its gap is mostly wider than G₀W₀'s and lacks spin–orbit coupling. A substrate or a dielectric would narrow the gap, and make donors and acceptors shallower. A carrier spreads over the cell if its mean weight on the outer half of the atoms is over 60% of that on all. A charge that is only such a carrier isn't counted, and a method that doesn't hold a charge has no value for its levels. A defect that is positive at mid-gap acts as a donor, and one that is negative as an acceptor, while a neutral one may still be a deep trap. There two charges are given where a level lies within 0.1 eV, and a neutral defect's spread carrier counts as given up. The screening length is 2π times the in-plane polarisability. One-electron levels are Kohn–Sham eigenvalues above that method's valence band, aligned by the far atoms with no charge correction. They're among the ten bands on either side of the last filled one, less those that spread over the cell. Without spin or spin–orbit coupling each holds two electrons. HSE06's solid reservoirs have r²SCAN+rVV10's cells, which are scaled to its own minimum unless they hold layers, chains or molecules. In a limit that is rich in one of the host's elements, the monolayer sets the other's, and no further compound is considered. A method in which the monolayer is unstable against its elements has no such limits. Heights count from the bent sheet, and nearest atoms are in Å from the defect's middle, with z along the normal. Moments are Hirshfeld's. A small v is a vacancy.", "notes": ["HSE06 suits metals poorly, so its formation energies that rest on metallic Pt are less sure, though the levels don't rest on that. In HSE06, r²SCAN+rVV10 and rev-vdW-DF2 that metal has a cohesion of about 4.9, 6.1 and 5.9 eV an atom.", "In HSE06 and r²SCAN+rVV10 neutral Cu_i is metastable, since the same atoms are lower as another defect, which is described at the end. No barrier between them was calculated, and no other neutral value is of that form.", "Cu_i(+1) is counted, in r²SCAN+rVV10 and the runs that start from it, with a net spin of 0 μB and another shape. There: One Pt lies 1.54 Å along the normal from a site of Pt, with 3 Se at 2.37 Å and 1 Cu at 2.75 Å. From it, that site's other neighbours are 3 Se at 3.84 Å. One Cu lies 1.21 Å along the normal from a site of Pt, with 3 Se at 2.35 Å and 1 Pt at 2.75 Å.", "In r²SCAN+rVV10 the level to the charge +2 lies well inside the valence band, and isn't listed.", "In HSE06 the level to the charge -2 lies well inside the conduction band, and isn't listed.", "In HSE06 the charge +1 is stable over less than 0.15 eV, which is within the method's error."], "host_values": {"lattice_constants_Å": {"HSE06": [3.692], "r²SCAN+rVV10": [3.684], "rev-vdW-DF2": [3.719]}, "bonds_in_HSE06_Å": {"Pt–Se": [2.5]}, "band_gap_eV": {"HSE06": 1.98, "screened hybrid": 2.47, "r²SCAN+rVV10": 1.57, "rev-vdW-DF2": 1.3, "r²SCAN+rVV10 with spin–orbit coupling": 1.4, "G₀W₀ from r²SCAN, on HSE06's structure": 2.35}, "valence_band_from_the_vacuum_eV": {"HSE06": -6.13, "screened hybrid": -6.44, "r²SCAN+rVV10": -5.95, "rev-vdW-DF2": -5.86, "r²SCAN+rVV10 with spin–orbit coupling": -5.75}, "static_screening_length_in_r²SCAN+rVV10_Å": 45.9, "formation_energy_eV_per_formula_unit": {"HSE06": -1.55, "r²SCAN+rVV10": -1.06, "rev-vdW-DF2": -0.88}}, "states": [{"charge": 1, "method": "HSE06", "net_spin_μB": 2, "structure": "One Cu lies 0.45 Å beyond the sheet's outer plane of atoms, in a hollow, with 3 Se at 2.34 (×2) and 2.46 Å and 1 Pt at 2.77 Å. Of the host's atoms, these have drawn apart: Pt–Se from 2.50 to 3.79 Å (×2). The sheet bends by 0.2 Å across the cell.", "largest_moments_μB": ["Pt 0.40", "Se 0.26", "Se 0.16", "Se 0.13", "Se 0.13", "Cu 0.06", "Se 0.06"], "Bader_charges_e": ["Cu +0.40"], "charge_correction_eV": 0.73, "nearest_atoms": ["Cu 0.00 0.00 1.65", "Se -1.82 -1.47 1.65", "Se 0.37 2.31 1.65", "Se 2.01 -1.16 0.82", "Pt 0.62 -0.36 -1.03", "Se -1.49 0.86 -1.31", "Pt -1.45 2.98 0.07", "Pt -3.31 -0.23 0.07", "Se -3.32 1.92 1.34"], "next_states_found": [{"higher_by_eV": {"HSE06": 0.2}, "net_spin_μB": 0, "structure": "One Pt lies 1.49 Å along the normal and 0.12 Å sideways from a site of Pt, with 3 Se at 2.35 and 2.37 (×2) Å and 1 Cu at 2.82 Å. From it, that site's other neighbours are 3 Se at 3.75 and 3.86 (×2) Å. One Cu lies 1.33 Å along the normal and 0.07 Å sideways from a site of Pt, with 3 Se at 2.34 and 2.40 (×2) Å and 1 Pt at 2.82 Å."}]}, {"charge": 0, "method": "HSE06", "net_spin_μB": 1, "structure": "One Pt lies 1.07 Å along the normal and 0.37 Å sideways from a site of Pt, with 4 Se at 2.39 (×2), 2.46 and 2.48 Å and 1 Cu at 2.75 Å. From it, that site's other neighbours are 2 Se at 3.85 Å. The sheet bends by 0.2 Å across the cell.", "largest_moments_μB": ["Pt 0.30", "Se 0.24", "Se 0.16"], "Bader_charges_e": ["Pt +0.02", "Cu +0.38"], "nearest_atoms": ["Pt 0.36 -0.21 -1.12", "Cu -0.36 0.21 1.50", "Se 1.69 -0.98 0.79", "Se 0.07 2.49 1.61", "Se -2.12 -1.30 1.61", "Se 2.05 1.44 -1.50", "Se -0.22 -2.49 -1.50", "Se -1.78 1.03 -1.33", "Pt 1.81 -3.25 -0.20", "Pt 3.72 0.06 -0.20", "Pt -1.75 3.16 0.03", "Pt -3.62 -0.06 0.03", "Se -3.61 2.09 1.30", "Pt 1.92 3.28 0.10", "Pt -1.88 -3.30 0.10"], "next_states_found": [{"higher_by_eV": {"HSE06": 0.27}, "net_spin_μB": 1, "structure": "One Pt lies 1.42 Å along the normal and 0.28 Å sideways from a site of Pt, with 3 Se at 2.37 (×2) and 2.39 Å and 1 Cu at 2.70 Å. From it, that site's other neighbours are 3 Se at 3.59 and 3.84 (×2) Å. One Cu lies 1.27 Å along the normal and 0.09 Å sideways from a site of Pt, with 3 Se at 2.34 and 2.39 (×2) Å and 1 Pt at 2.70 Å."}, {"higher_by_eV": {"HSE06": 0.54}, "net_spin_μB": 3, "structure": "One Pt lies 1.74 Å along the normal from a site of Pt, with 3 Se at 2.40 Å and 1 Cu at 2.68 Å. From it, that site's other neighbours are 3 Se at 3.79 and 4.00 (×2) Å. One Cu lies 0.93 Å along the normal and 0.19 Å sideways from a site of Pt, with 3 Se at 2.36 (×2) and 2.41 Å and 1 Pt at 2.68 Å."}]}, {"charge": -1, "method": "HSE06", "net_spin_μB": 0, "structure": "One Cu lies 0.37 Å beyond the sheet's outer plane of atoms, in a hollow, with 3 Se at 2.32 (×2) and 2.56 Å and 1 Pt at 2.63 Å. Of the host's atoms, these have drawn apart: Pt–Se from 2.50 to 3.68 Å (×2). The sheet bends by 0.2 Å across the cell.", "Bader_charges_e": ["Cu +0.37"], "charge_correction_eV": 0.76, "nearest_atoms": ["Cu 0.00 0.00 1.58", "Se 0.42 2.28 1.62", "Se -1.76 -1.50 1.61", "Se 2.12 -1.22 0.80", "Pt 0.63 -0.36 -0.94", "Se -1.47 0.85 -1.43", "Pt -1.39 2.95 0.02", "Pt -3.25 -0.27 0.02", "Se -3.24 1.87 1.28"], "next_states_found": [{"higher_by_eV": {"HSE06": 0.21}, "net_spin_μB": 0, "structure": "One Pt lies 1.31 Å along the normal and 0.31 Å sideways from a site of Pt, with 3 Se at 2.36 (×2) and 2.39 Å and 1 Cu at 2.70 Å. From it, that site's other neighbours are 3 Se at 3.36 and 3.81 (×2) Å. One Cu lies 1.36 Å along the normal from a site of Pt, with 3 Se at 2.37 Å and 1 Pt at 2.70 Å."}, {"higher_by_eV": {"HSE06": 0.52}, "net_spin_μB": 2, "structure": "One Pt lies 1.56 Å along the normal from a site of Pt, with 3 Se at 2.39 Å and 1 Cu at 2.78 Å. From it, that site's other neighbours are 3 Se at 3.82 Å. One Cu lies 1.22 Å along the normal from a site of Pt, with 3 Se at 2.36 Å and 1 Pt at 2.78 Å."}]}], "lowest_neutral_shapes_of_the_search": [{"method": "r²SCAN+rVV10, roughly, in the small cell", "above_the_lowest_eV": 0.0, "net_spin_μB": 1, "structure": "One Pt lies 1.40 Å along the normal and 0.23 Å sideways from a site of Pt, with 3 Se at 2.37 (×2) and 2.38 Å and 1 Cu at 2.66 Å. From it, that site's other neighbours are 3 Se at 3.58, 3.77 and 3.81 Å. One Cu lies 1.24 Å along the normal and 0.07 Å sideways from a site of Pt, with 3 Se at 2.32 (×2) and 2.38 Å and 1 Pt at 2.66 Å."}, {"method": "r²SCAN+rVV10, roughly, in the small cell", "above_the_lowest_eV": 0.13, "net_spin_μB": 1, "structure": "One Pt lies 1.34 Å along the normal and 0.30 Å sideways from a site of Pt, with 3 Se at 2.36 (×2) and 2.41 Å and 1 Cu at 2.58 Å. From it, that site's other neighbours are 3 Se at 3.26 and 3.84 (×2) Å. One Cu lies 1.18 Å along the normal and 0.23 Å sideways from a site of Pt, with 3 Se at 2.32 (×2) and 2.37 Å and 1 Pt at 2.58 Å."}, {"method": "r²SCAN+rVV10, roughly, in the small cell", "above_the_lowest_eV": 0.87, "net_spin_μB": 1, "structure": "One Pt lies 1.29 Å from the sheet's middle plane, in a hollow, with 4 Se at 2.37 (×2), 2.67 and 2.82 Å, 1 Cu at 2.49 Å and 2 Pt at 2.84 Å. One Cu lies 0.50 Å along the normal and 0.21 Å sideways from a site of Pt, with 4 Se at 2.38 (×3) and 2.41 Å and 1 Pt at 2.49 Å. From it, that site's other neighbours are 2 Se at 3.51 Å."}], "the_same_neutral_atoms_as_another_defect": {"lower_by_eV": {"HSE06": 0.55, "r²SCAN+rVV10": 0.34}, "method": "HSE06", "net_spin_μB": 1, "structure": "One Cu lies 0.95 Å beyond the sheet's outer plane of atoms, with 3 Se at 2.30 and 2.55 (×2) Å and 1 Pt at 2.54 Å. Of the host's atoms, these have drawn apart: Pt–Se from 2.50 to 3.40 Å."}, "run_times": ["r²SCAN+rVV10 single point in our DFT code (36 atoms): 16 s on 4 vCPUs (AMD EPYC).", "r²SCAN+rVV10 rough relaxations of the search, up to eight in turn, in our DFT code, 19 runs (37 atoms): 56 to 2,116 s each on 4 vCPUs (AMD EPYC, Intel Xeon).", "relaxations with a learned potential, and not DFT (37 atoms): 23 s on one shared H100.", "relaxations with the learned potential PET-MAD, and not DFT (37 atoms): 92 s on 16 vCPUs (Intel Xeon).", "r²SCAN+rVV10 single point in our DFT code, 6 runs (75 to 76 atoms): 31 to 262 s each on 16 vCPUs (AMD EPYC, Intel Xeon).", "r²SCAN+rVV10 relaxation in our DFT code, 12 runs (76 atoms): 133 to 460 s each on 16 vCPUs (AMD EPYC, AMD EPYC 9755, Intel Xeon, Intel Xeon 6975P-C).", "HSE06 single point in our DFT code (75 atoms): 15 s on one H200.", "HSE06 relaxation in our DFT code, 16 runs (76 atoms): 13 to 42 s each on one H100.", "r²SCAN+rVV10 search for a lower electronic state in our DFT code, 7 runs (76 atoms): 273 to 572 s each on 16 vCPUs (Intel Xeon, Intel Xeon 6975P-C).", "HSE06 search for a lower electronic state in our DFT code, 6 runs (76 atoms): 27 to 131 s each on one H100.", "screened hybrid single point in our DFT code (75 atoms): 23 s on one H200.", "screened hybrid single point with a search for a lower electronic state in our DFT code, 4 runs (76 atoms): 51 to 89 s each on one H100.", "rev-vdW-DF2 single point in our DFT code (75 atoms): 21 s on 16 vCPUs (AMD EPYC).", "rev-vdW-DF2 relaxation with a search for a lower electronic state in our DFT code, 4 runs (76 atoms): 56 to 274 s each on 16 vCPUs (AMD EPYC, Intel Xeon, Intel Xeon 6975P-C).", "r²SCAN+rVV10 spin–orbit single point in our DFT code (75 atoms): 12 s on one H100.", "r²SCAN+rVV10 spin–orbit single point with a search for a lower electronic state in our DFT code, 4 runs (76 atoms): 20 to 30 s each on one H100."]}